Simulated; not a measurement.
{"formula": "Mg2Zn3SeS4", "space_group": "I-4m2", "property": "point defect", "of": {"defect": "Al on Zn's site", "site": ["Zn", "2a", 0, 0, 0]}, "method": {"name": "r²SCAN supercell at one k-point, searched from several starting structures in PBEsol, corrected for its size, and set against HSE06's band edges", "program": "VASP 6.6.1, with our DFT code for the band edges and the permittivity, and pydefect 0.10.1 for the correction"}, "notes": ["Charges from +1 to −1 were calculated, in a supercell of 90 atoms whose images lie 11.7 Å apart. There, at one mean-value k-point, away from Γ, VASP relaxed twelve defect structures with PBEsol, and then, with r²SCAN, the best at each charge that the defect held. A relaxation stops, often at its first step in the second functional, once it is predicted to gain under 4 meV more in the first or 8 meV in the second, and that gain is counted. One that runs out of steps may have up to 50 meV left. The size correction (after Kumagai and Oba) uses a static permittivity of 7.5 to 7.9 by axis. Of two sites it is on the one that is lowest at a charge of +1, by 0.01 eV in PBEsol. Its other charges were started only there, and on another site its levels may differ.", "The remaining notes are on the crystal's structure and ground state.", "The gap in r²SCAN is typically 20 to 30% too narrow, by our tests."], "caution": "Some of these results are doubtful; see the notes after them.", "values": {"host_band_gap_eV": 3.53, "stable_charges": [1, 0], "transition_levels": [{"charges": "+1/0", "above_valence_band_eV": 3.48, "below_conduction_band_eV": 0.05, "kind": "shallow donor"}], "formation_energy_with_fermi_level_at_valence_band_top_eV": {"+1": -2.22, "0": 1.26, "-1": 5.28}, "formation_energy_with_fermi_level_in_mid_gap_eV": -0.45, "growth_for_these_energies": {"favours_the_defect": "most", "chemical_potentials_from_elements_at_0_K_eV": {"Al": -0.28, "Zn": 0.0}, "in_equilibrium_with": ["the phases into which the crystal would decompose, in its place", "elemental Zn", "solid ZnS from the Materials Project", "solid ZnAl₂S₄ from the Materials Project"]}}, "structure": {"cell": {"a": 3.917, "c": 27.898}, "sites": [["Mg", "4e", 0, 0, 0.1925], ["Zn", "2a", 0, 0, 0], ["Zn", "4e", 0, 0, 0.4066], ["Se", "2c", 0, 0.5, 0.25], ["S", "4f", 0, 0.5, 0.0467], ["S", "4f", 0, 0.5, 0.6403]], "relaxed_in": "r²SCAN", "starting_structure": "a calculated one, made by putting other elements into a structure from the Materials Project or the Crystallography Open Database and relaxing it with the learned potential PET-OMat"}, "ground_state": {"method": "r²SCAN", "program": "our DFT code", "energy_above_hull_meV_per_atom": 41, "magnetic_order": "none"}, "notes_on_the_results": {"notes": ["Aligned by the mean electrostatic potential, HSE06's valence-band top lies 0.45 eV below r²SCAN's, and its conduction-band bottom 0.12 eV above r²SCAN's, whose gap is 2.96 eV with the supercell's settings. Unless it is said below, a deep level stays put while those edges move, so its depth changes by that edge's shift.", "The level (+1/0) is shallow: no deeper state of its electron was found by a search that began in PBEsol, and a hydrogen-like model with a calculated band mass of 0.23 free-electron masses binds it by roughly 0.051 eV. No negative state was found to be stable in the gap (though the crossing (+1/−1) lies only 0.22 eV inside the conduction band).", "At a charge of +1, it has 4 S at 2.28 Å, where Zn had 4 S at 2.35 Å.", "At a charge of −1 it or the atoms near it can rearrange, but the best such structure that was found misses being stable by 0.49 eV where it comes nearest: it has 4 S at 2.35 to 2.62 Å and 1 Zn at 2.43 Å, where Zn had 4 S at 2.35 Å, and lies 0.5 Å off the site, and one Zn atom has moved 1.2 Å towards the defect's site.", "These energies put the crystal 41 meV per atom above its competing phases of other formulas, so it is taken as level with them, which narrows the chemical potentials' range or fixes them.", "With the Fermi level less than 2.22 eV above the valence-band top its energy is below zero, so it would form until it had pushed the Fermi level back.", "Only the nearest neighbours are listed, so longer bonds may be left out. HSE06 often makes so wide a gap too narrow, by a few tenths of an eV or, in the widest, by over 2 eV, so levels may lie further from one edge or both than is given, and one just inside the true gap may be missed. The edges' error also passes into the formation energies of charged states, and of those with a shallow or localised carrier."], "on_the_method": {"known_error": "Twenty donors' levels were 0.15 eV from measured ones on average, but the seven deeper than 0.1 eV were 0.4 off and the worst 1.4; formation energies were 0.5 eV off for Schottky and Frenkel pairs, nearly all in halides, and a like calculation of neutral oxygen vacancies was 0.8 eV off."}}, "run_times": {"this_property": ["Our DFT code, r²SCAN single point (10 atoms, 49 k-points): 7 s on 4 vCPUs (AMD EPYC).", "Our DFT code, HSE06 single point with band energies (10 atoms, 49 k-points, bands at 2 k-points): 62 s on 16 vCPUs (AMD EPYC).", "Our DFT code, r²SCAN single point with band energies (10 atoms, 144 k-points, bands at 4 k-points): 10 s on 4 vCPUs (AMD EPYC).", "Our DFT code, r²SCAN DFPT Γ-point phonons, permittivity and Born charges with their ground state (10 atoms, 81 k-points, further k-points of its own for the field's response): 51 s on 4 vCPUs (AMD EPYC 9R45).", "pydefect, finite-size charge corrections, 11 runs: 2 to 3 s each on 4 vCPUs (AMD EPYC), summing to 28 s.", "Its runs, timed or not, include those on the perfect crystal, and any on an element, but not those behind its hull of competing phases."]}}